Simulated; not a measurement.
{"formula": "Ca3Cu4Al4", "space_group": "I-43m", "property": "Bader charges", "method": {"name": "r²SCAN, with Bader's analysis of the density", "program": "our DFT code", "known_error": "In our tests on over 100 crystals, our DFT code's and VASP's mean charges of an element differed by 0.01 e in the median, and by about 0.3 e at most, in perchlorates, where our DFT code's match a calculation with all the electrons."}, "notes": ["A Bader charge is not an oxidation state: in a salt it's usually smaller, and in an alloy it also counts how the atoms share the space.", "Our own script averages the atoms' charges, and gives any maximum of the density on a bond between two like atoms of a non-metal or metalloid to those atoms.", "Electrons between the atoms, as in an electride, count as an atom's unless the density has a maximum there."], "values": {"mean_charges_e": {"Ca": 1.38, "Cu": -2.05, "Al": 1.02}, "mean_basin_volumes_Å3": {"Ca": 15.4, "Cu": 30.2, "Al": 13.1}}, "structure": {"cell": {"a": 7.598}, "sites": [["Ca", "6b", 0, 0.5, 0.5], ["Cu", "8c", 0.189, 0.189, 0.189], ["Al", "8c", 0.3697, 0.3697, 0.3697]], "relaxed_in": "r²SCAN", "starting_structure": "a calculated one from the Alexandria database"}, "ground_state": {"method": "r²SCAN", "program": "our DFT code", "energy_above_hull_meV_per_atom": 64, "magnetic_order": "none"}, "run_times": {"this_property": ["Our DFT code, r²SCAN single point with Bader charges (11 atoms, 8×8×8 k-mesh): 23 s on 4 vCPUs (AMD EPYC)."]}}